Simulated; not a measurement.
{"formula": "CdZnSe2", "space_group": "Pmn2_1", "property": "point defect", "of": {"defect": "Cd vacancy"}, "method": {"name": "r²SCAN+rVV10 supercell at one k-point, searched from several starting structures in PBEsol, corrected for its size, and set against HSE06's band edges", "program": "VASP 6.6.1, with our DFT code for the band edges and the permittivity, and pydefect 0.10.1 for the correction", "known_error": "This sort of defect wasn't checked systematically, but donors' levels deeper than 0.1 eV were 0.4 eV from measured ones on average, and anion vacancies' 0.6 eV, and localised holes were up to 0.8 eV too deep; formation energies were 0.5 eV off for Schottky and Frenkel pairs, nearly all in halides, and a like calculation of neutral oxygen vacancies was 0.8 eV off."}, "notes": ["Charges from +4 to −2 were calculated, in a supercell of 48 atoms whose images lie 9.9 Å apart. There, at one mean-value k-point, away from Γ, VASP relaxed 44 defect structures with PBEsol, and then, with r²SCAN+rVV10, the best at each charge that the defect held. A relaxation stops, often at its first step in the second functional, once it is predicted to gain under 4 meV more in the first or 8 meV in the second, and that gain is counted. One that runs out of steps may have up to 50 meV left. The size correction (after Kumagai and Oba) uses a static permittivity of 9.4 to 9.8 by axis.", "At a charge of 0 or above, the vacancy's holes can bond the anions around it in many ways. So further starting structures brought those anions together, or moved one towards the empty site. The most promising new structures, if any, were also relaxed in r²SCAN+rVV10, and count where it finds them clearly lower. A still lower one isn't ruled out.", "The remaining notes are on the crystal's structure and ground state.", "The gap in r²SCAN+rVV10 is typically 20 to 30% too narrow, by our tests."], "caution": "Some of these results are doubtful; see the notes after them.", "structure": {"cell": {"a": 4.119, "b": 7.26, "c": 6.751}, "sites": [["Cd", "2a", 0, 0.0935, 0], ["Zn", "2a", 0, 0.4228, 0.4973], ["Se", "2a", 0, 0.1042, 0.6106], ["Se", "2a", 0, 0.4351, 0.1325]], "relaxed_in": "r²SCAN+rVV10", "starting_structure": "a calculated one from the Alexandria database"}, "values": {"host_band_gap_eV": 1.85, "stable_charges": [2, -1, -2], "further_charges_may_be_stable": true, "transition_levels": [{"charges": "+2/-1", "above_valence_band_eV": null, "below_conduction_band_eV": null}, {"charges": "-1/-2", "above_valence_band_eV": 0.85, "below_conduction_band_eV": 1.0, "kind": "hole localised at the defect"}], "formation_energy_with_fermi_level_at_valence_band_top_eV": {"+2": 1.66, "0": 2.17, "-1": 2.3, "-2": 3.15}, "formation_energy_with_fermi_level_in_mid_gap_eV": 1.3, "growth_for_these_energies": {"favours_the_defect": "most", "chemical_potentials_from_elements_at_0_K_eV": {"Cd": -1.45}, "in_equilibrium_with": ["the phases into which the crystal would decompose, in its place", "elemental Se", "solid CdSe from the Materials Project"]}, "opposite_growth": {"chemical_potentials_from_elements_at_0_K_eV": {"Cd": 0.0}, "in_equilibrium_with": ["the phases into which the crystal would decompose, in its place", "elemental Cd"], "adds_to_formation_energy_eV": 1.45}, "unpaired_electrons": {"+2": 0, "-1": 1, "-2": 0}, "capture_of_a_carrier": {"charge_before": -1, "captures": "electron", "zero_phonon_line_eV": 1.0, "relaxation_energy_eV": 0.29, "mean_phonon_energy_meV": 17, "huang_rhys_factor": 17.4, "classical_barrier_to_nonradiative_capture_eV": 0.44, "emission_peak_if_radiative_eV": 0.71, "emission_width_at_300_K_eV": 0.29}}, "ground_state": {"method": "r²SCAN+rVV10", "program": "our DFT code", "energy_above_hull_meV_per_atom": 17, "magnetic_order": "none"}, "notes_on_the_results": {"notes": ["Aligned by the mean electrostatic potential, HSE06's valence-band top lies 0.29 eV below r²SCAN+rVV10's, and its conduction-band bottom 0.25 eV above r²SCAN+rVV10's, whose gap is 1.31 eV with the supercell's settings. Unless it is said below, a deep level stays put while those edges move, so its depth changes by that edge's shift.", "The level (+2/−1) isn't settled, since if the localised hole comes out too deep, it comes out too near the valence band. The crossing (+2/−2) doesn't depend on that, and lies 0.37 eV above the valence-band top. At the level (−1/−2) the hole is localised on a single Se (one with 2 Cd and 1 Zn neighbours). Its energy is taken from the orbital that it empties, in the distorted cell with that orbital filled, since r²SCAN would spread it out, and moves with the valence-band top from r²SCAN to HSE06.", "At a charge of −2, its 4 nearest Se (at first 2.63 Å away) move about 0.25 Å inwards. At a charge of +2, one Se atom nearby moves 3.2 Å, into the empty site, and then has 3 Se at 2.48 to 2.67 Å. At a charge of −1 the defect has the localised hole. 50% of its orbital is on one Se, with 17% in all on two more Se nearby. The first Se's bond to Zn, of 2.39 Å, lengthens by 0.07 Å, and its 2 bonds to Cd, of 2.58 Å, lengthen by between 0.07 and 0.09 Å. The Se moves 0.25 Å relative to those neighbours.", "At a charge of 0 it or the atoms near it can rearrange, but the best such structure that was found misses being stable by 0.08 eV where it comes nearest: its 4 nearest Se (at first 2.63 Å away) move by 0.2 to 0.6 Å inwards, and two Se have formed a bond of 2.43 Å.", "These energies put the crystal 17 meV per atom above its competing phases of other formulas, which is within the functional's error, so it is taken as level with them, which narrows the chemical potentials' range or fixes them.", "At a charge of −1 the defect can capture an electron from the conduction-band bottom, which frees 1.00 eV. The atoms then move, by 4.3 amu^½ Å in mass-weighted distance, and give 0.29 eV to phonons, so the emission peaks at 0.71 eV. Of that relaxation, 0.09 eV is the correction for the cell's size, mostly for the ions' polarisation beyond it. The motion and its forces are only those within the cell. By the forces that set off that motion, the phonons' mean energy is 17 meV, and so the Huang–Rhys factor is 17. That makes the band 0.16 eV wide at half its height in the cold, and 0.29 eV at 300 K. The two states' parabolas cross 0.44 eV up, which is the classical barrier to capture without light. Any error in HSE06's gap passes into these energies. Stiff modes rule the phonons' mean energy, so the Huang–Rhys factor is a lower bound. In our tests in GaN, this method's emission peaks were 0.15 to 0.9 eV too low.", "These numbers aren't settled, and are only for information. Counted from the valence-band top, the runs put the level (+2/−1) at 0.21 eV.", "With the Fermi level less than 0.27 eV below the conduction-band bottom its energy is below zero, so it would form until it had pushed the Fermi level back.", "At a charge of +2 it has in effect become Se on Cd's site beside a vacancy of Se. No barrier to that change was calculated, so a plain vacancy may persist, with other levels. Only the nearest neighbours are listed, so longer bonds may be left out.", "The remaining notes are on the crystal's structure and ground state.", "Another structure of this formula, one built by analogy in space group I-42d, lies 13 meV per atom below the crystal."]}, "run_times": {"this_property": ["Our DFT code, r²SCAN single point, 2 runs (8 atoms): 6 s (54 k-points) and 13 s (180 k-points) on 4 vCPUs (AMD EPYC).", "Our DFT code, r²SCAN single point with band energies, 3 runs (8 atoms): from 7 s (54 k-points, bands at 4 k-points) to 16 s (108 k-points, bands at 4 k-points) on 4 vCPUs (AMD EPYC), summing to 36 s.", "Our DFT code, HSE06 single point (8 atoms, 108 k-points): 83 s on 16 vCPUs (AMD EPYC).", "Our DFT code, r²SCAN DFPT Γ-point phonons, permittivity and Born charges with their ground state (8 atoms, 128 k-points, further k-points of its own for the field's response): 2.5 min on 16 vCPUs (AMD EPYC).", "pydefect, finite-size charge corrections, 49 runs: 2 to 4 s each on 4 vCPUs, summing to 1.9 min.", "Its runs, timed or not, include those on the perfect crystal, and any on an element, but not those behind its hull of competing phases."]}}